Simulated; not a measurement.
{"formula": "Fe4O4(AsO4)3", "space_group": "P-43m", "property": "phonon spectrum", "method": {"name": "harmonic phonons by finite displacements in r²SCAN+U", "program": "Our DFT code for the forces and phonopy 4.13 for the interpolation, with our own scripts for the force constants and sums", "known_error": "In our tests of r²SCAN, 11 of 136 crystals with a measured structure had an imaginary mode, and in 7 crystals whose lowest mode was at 20i to 73i cm⁻¹, VASP's lay within 9 cm⁻¹ of it."}, "notes": ["The force constants are from frozen waves at 4 distinct wavevectors, on a superlattice that is at least 15 Å across.", "The LO–TO splitting is from Born charges and ε∞ found by perturbation theory in our DFT code with PBEsol+U, on the crystal as relaxed in PBEsol+U, with a U of 3.5 eV on Fe, so the longitudinal modes and the highest frequency are less sure than the rest.", "The zone's boundary is listed only where a wave doubles the cell.", "The dispersion's lines are in the reciprocal axes of the conventional cell, and run from Γ up to the wave that doubles the primitive cell. A point with * is interpolated, which is least sure for the lowest branches, and can make a real mode imaginary. At ζ = 0 the longitudinal modes have their shift for that direction.", "A negative frequency is an imaginary one.", "The remaining notes are on the crystal's structure and ground state.", "In our tests on oxides, the gap in r²SCAN with a U missed measured ones by 0.5 eV on average, and was about as often too wide as too narrow.", "r²SCAN+U can choose the wrong magnetic order, or give one to a crystal that really has none."], "caution": "Some of these results are doubtful; see the notes after them.", "values": {"has_imaginary_modes": true, "most_imaginary_frequency_cm-1": -226, "most_imaginary_at": "Γ", "highest_frequency_cm-1": 894, "optical_frequencies_at_gamma_cm-1": [-226, -226, -226, -33, -33, -33, 104, 104, 104, 160, 160, 160, 164, 164, 164, 223, 223, 223, 227, 229, 229, 229, 250, 250, 267, 267, 278, 278, 278, 315, 316, 316, 316, 359, 359, 359, 417, 417, 436, 436, 436, 464, 464, 464, 500, 500, 500, 512, 514, 514, 519, 519, 519, 568, 739, 739, 739, 745, 745, 745, 786, 786, 786, 861, 861, 880], "frequencies_at_zone_boundary_cm-1": {"X": [-223, -223, -134, -21, -5, -5, 81, 81, 110, 128, 133, 133, 141, 141, 146, 158, 174, 174, 177, 210, 210, 210, 236, 236, 241, 252, 256, 261, 261, 265, 281, 306, 306, 307, 308, 321, 345, 360, 360, 415, 422, 430, 430, 441, 462, 462, 500, 502, 504, 504, 512, 514, 517, 522, 522, 522, 569, 739, 739, 739, 744, 744, 781, 786, 786, 851, 861, 866, 883], "M": [-212, -126, -126, -21, 90, 90, 93, 110, 110, 111, 137, 139, 146, 146, 146, 164, 176, 181, 181, 202, 209, 209, 220, 221, 238, 238, 256, 264, 264, 270, 282, 296, 308, 308, 313, 313, 336, 344, 361, 404, 418, 424, 433, 433, 462, 490, 496, 496, 505, 508, 508, 512, 517, 521, 521, 531, 570, 739, 739, 739, 744, 750, 782, 782, 786, 858, 865, 865, 888], "R": [-10, -10, -10, 12, 12, 12, 103, 114, 114, 125, 125, 125, 155, 155, 155, 172, 172, 172, 183, 183, 220, 220, 220, 229, 229, 229, 255, 255, 255, 255, 294, 294, 294, 312, 312, 312, 336, 336, 344, 404, 404, 427, 427, 427, 490, 490, 498, 498, 498, 505, 505, 505, 517, 529, 529, 529, 571, 739, 739, 739, 750, 750, 782, 782, 782, 864, 864, 864, 894]}, "dispersion_cm-1": {"(ζ, 0, 0)": {"ζ = 0": [-226, -226, -165, -33, -33, -33, 0, 0, 0, 104, 104, 104, 160, 160, 162, 164, 164, 164, 223, 223, 223, 227, 229, 229, 230, 250, 250, 267, 267, 278, 278, 281, 315, 316, 316, 316, 359, 359, 377, 417, 417, 436, 436, 441, 464, 464, 500, 500, 500, 507, 512, 514, 514, 519, 519, 521, 568, 739, 739, 739, 745, 745, 782, 785, 785, 856, 861, 861, 880], "ζ = 1/4*": [-224, -224, -149, -27, -13, -13, 56, 56, 63, 112, 112, 113, 154, 154, 158, 161, 169, 169, 203, 214, 218, 218, 232, 232, 236, 251, 262, 264, 272, 272, 279, 281, 311, 311, 315, 318, 359, 359, 363, 416, 420, 433, 433, 441, 463, 463, 501, 503, 503, 503, 512, 514, 516, 520, 520, 522, 569, 739, 739, 739, 745, 745, 782, 786, 786, 853, 861, 864, 881], "ζ = 1/2": [-223, -223, -134, -21, -5, -5, 81, 81, 110, 128, 133, 133, 141, 141, 146, 158, 174, 174, 177, 210, 210, 210, 236, 236, 241, 252, 256, 261, 261, 265, 281, 306, 306, 307, 308, 321, 345, 360, 360, 415, 422, 430, 430, 441, 462, 462, 500, 502, 504, 504, 512, 514, 517, 522, 522, 522, 569, 739, 739, 739, 744, 744, 781, 786, 786, 851, 861, 866, 883]}, "(ζ, ζ, 0)": {"ζ = 0": [-226, -226, -165, -33, -33, -33, 0, 0, 0, 104, 104, 104, 160, 160, 162, 164, 164, 164, 223, 223, 223, 227, 229, 229, 230, 250, 250, 267, 267, 278, 278, 281, 315, 316, 316, 316, 359, 359, 377, 417, 417, 436, 436, 441, 464, 464, 500, 500, 500, 507, 512, 514, 514, 519, 519, 521, 568, 739, 739, 739, 745, 745, 782, 785, 785, 856, 861, 861, 880], "ζ = 1/4*": [-220, -188, -152, -22, 47, 53, 61, 65, 89, 113, 117, 120, 151, 155, 155, 161, 166, 169, 198, 211, 214, 218, 219, 230, 240, 254, 261, 265, 269, 274, 277, 282, 303, 313, 315, 316, 351, 360, 361, 416, 417, 430, 437, 438, 463, 464, 497, 502, 505, 507, 511, 513, 515, 520, 521, 526, 569, 739, 739, 740, 744, 746, 780, 784, 786, 855, 862, 862, 884], "ζ = 1/2": [-212, -126, -126, -21, 90, 90, 93, 110, 110, 111, 137, 139, 146, 146, 146, 164, 176, 181, 181, 202, 209, 209, 220, 221, 238, 238, 256, 264, 264, 270, 282, 296, 308, 308, 313, 313, 336, 344, 361, 404, 418, 424, 433, 433, 462, 490, 496, 496, 505, 508, 508, 512, 517, 521, 521, 531, 570, 739, 739, 739, 744, 750, 782, 782, 786, 858, 865, 865, 888]}, "(ζ, ζ, ζ)": {"ζ = 0": [-226, -226, -165, -33, -33, -33, 0, 0, 0, 104, 104, 104, 160, 160, 162, 164, 164, 164, 223, 223, 223, 227, 229, 229, 230, 250, 250, 267, 267, 278, 278, 281, 315, 316, 316, 316, 359, 359, 377, 417, 417, 436, 436, 441, 464, 464, 500, 500, 500, 507, 512, 514, 514, 519, 519, 521, 568, 739, 739, 739, 745, 745, 782, 785, 785, 856, 861, 861, 880], "ζ = 1/4*": [-180, -180, -142, -20, 42, 42, 88, 91, 91, 116, 123, 123, 154, 154, 155, 161, 167, 167, 198, 198, 213, 216, 216, 233, 241, 253, 253, 265, 265, 274, 284, 284, 304, 309, 309, 317, 351, 351, 358, 414, 414, 435, 435, 435, 465, 465, 498, 503, 505, 505, 511, 511, 514, 523, 523, 528, 570, 739, 739, 740, 746, 746, 780, 784, 784, 857, 863, 863, 887], "ζ = 1/2": [-10, -10, -10, 12, 12, 12, 103, 114, 114, 125, 125, 125, 155, 155, 155, 172, 172, 172, 183, 183, 220, 220, 220, 229, 229, 229, 255, 255, 255, 255, 294, 294, 294, 312, 312, 312, 336, 336, 344, 404, 404, 427, 427, 427, 490, 490, 498, 498, 498, 505, 505, 505, 517, 529, 529, 529, 571, 739, 739, 739, 750, 750, 782, 782, 782, 864, 864, 864, 894]}}, "density_of_states": {"bin_width_cm-1": 50, "percent_of_modes": [2, 4, 7, 9, 10, 9, 7, 3, 7, 4, 13, 1, 0, 0, 7, 4, 0, 6], "percent_imaginary": 5.9}, "mean_frequency_cm-1": null, "zero_point_energy_meV_per_atom": null, "vibrational_entropy_J_per_K_mol_atoms": null, "isochoric_heat_capacity_J_per_K_mol_atoms": null}, "structure": {"cell": {"a": 7.781}, "sites": [["Fe", "4e", 0.3634, 0.3634, 0.3634], ["As", "3c", 0, 0.5, 0.5], ["O", "4e", 0.6137, 0.6137, 0.6137], ["O", "12i", 0.3736, 0.3736, 0.1232]], "relaxed_in": "r²SCAN+U (U = 2.5 eV on Fe)", "starting_structure": "a calculated one from the Alexandria database"}, "ground_state": {"method": "r²SCAN+U", "program": "our DFT code", "energy_above_hull_meV_per_atom": 208, "magnetic_order": "antiferromagnetic"}, "notes_on_the_results": {"notes": ["There are imaginary modes at 4 of the 4 wavevectors that were calculated. The lowest calculated mode is 226i cm⁻¹ at Γ. It has 73% of its kinetic energy on O and 22% on Fe. O moves furthest. So the crystal would distort at 0 K, unless zero-point motion prevents it. Heat can make such a structure stable, which harmonic phonons can't show.", "The optical frequencies at Γ are without the shift of the longitudinal modes, which takes none above the highest.", "The sums over the modes don't count as values, since they need every mode to be real. With every imaginary mode, which is 5.9% of all, taken as a real one of the same size, the sums over the zone give a mean frequency of 379 cm⁻¹, a zero-point energy of 70.6 meV per atom, and at 298 K an entropy of 20.0 and a heat capacity of 18.5 J/(K·mol of atoms). The lowest gap in the spectrum runs from 321 to 336 cm⁻¹.", "The forces are those of its calculated antiferromagnetic order at 0 K."]}, "run_times": {"this_property": ["Our DFT code, r²SCAN+U single point, 35 runs (spin-polarised): from 41 s (46 atoms, 4×4×4 k-mesh) to 7.0 min (92 atoms, 32 k-points) on 16 vCPUs, summing to 2.2 h.", "Our DFT code, PBEsol+U single point (46 atoms, 2×2×2 k-mesh, spin-polarised): 9 s on 4 vCPUs (AMD EPYC).", "Our DFT code, PBEsol+U single point (46 atoms, 4×4×4 k-mesh, spin-polarised): 14 s on 16 vCPUs (AMD EPYC).", "Our DFT code, PBEsol+U relaxation (46 atoms, 3×3×3 k-mesh, spin-polarised, 4 steps): 32 s on 16 vCPUs (Intel Xeon).", "Our DFT code, PBEsol+U single point with band energies, 2 runs (46 atoms, 4×4×4 k-mesh, spin-polarised): 61 s (bands at 21 k-points) and 91 s (bands at 22 k-points) on 16 vCPUs (Intel Xeon).", "Our DFT code, PBEsol+U DFPT permittivity and Born charges with their ground state (46 atoms, 4×4×4 k-mesh, further k-points of its own for the field's response, spin-polarised): 2.7 min on 16 vCPUs (Intel Xeon).", "phonopy, phonon spectrum and thermal properties from given force constants (23 atoms): 4 s on 4 vCPUs (Intel Xeon).", "phonopy, phonon density of states from given force constants (23 atoms): 2 s on 4 vCPUs (Intel Xeon).", "phonopy, phonon dispersion from given force constants (23 atoms): 2 s on 4 vCPUs (Intel Xeon).", "Together these used 36 vCPU-hours."]}}